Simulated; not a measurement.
{"fragment": "F", "formula": "F", "covered_by": "F*, 14 in the cell, or 13.9 a nm²", "face": "Rh(111)", "about": "Part of a network of reactions for the thermal atomic layer deposition of Rh on itself. The slab was cut from the crystal at rev-vdW-DF2's lattice (a = 3.811 Å), and is 6.6 Å thick, with its lowest 50% of atoms held. In rev-vdW-DF2's tests of this slab with Cl, CO and an adatom, a finer k-mesh than the energies' moved an energy of adsorption by up to 0.01 eV (0.6%), a wider cell (where the site was the same) by 0.04 eV (2.1%), and more held layers by 0.06 eV (3.0%), where the percentages are of those energies' mean size. The clean slab has no moment in rev-vdW-DF2, but r²SCAN+rVV10 has a magnetic state that is 3 meV an atom lower, which isn't used.", "method": "Plane-wave PAW DFT in our DFT code. rev-vdW-DF2 made the structures and vibrations, from starts that learned potentials proposed, and r²SCAN+rVV10, optB88-vdW and RPBE are single points on those structures. optB88-vdW is close kin to rev-vdW-DF2, so their agreement shows little. RPBE has no dispersion, so it binds large fragments too weakly, to the slab and to each other. A star marks what is adsorbed. Energies are electronic, with no zero-point energy unless they say so. PET-MAD ran with D3 dispersion. The slab is Rh64, with its lowest 32 atoms held, in a cell of 1.01 nm² by 22.5 Å, with a dipole correction. Its k-mesh is 2×2 shifted for structures and 3×3 shifted for energies, which are extrapolated from a Gaussian smearing of 0.2 eV. Each energy had a search for lower electronic states. rev-vdW-DF2's also tested for a magnet, and the other methods have spin only where it found one. In a bond or a structure the slab's atoms are marked (s) and the layer's (l), and z is from the slab's highest atom under the layer alone. Atoms count as bonded within 1.22 times the sum of their covalent radii plus 0.1 Å, and hollows of different stacking aren't told apart. Wavenumbers are with the slab held still, so by the reduced mass the stretch of a bond to one of its atoms is too low, by up to about half where that atom is much the lighter. The layer is held still too, so the stretch of a heavy atom's bond to one of its light atoms can be several times too low. The layer's copies are spectators, and whatever the equation names is added to them. Every structure has that same count, which stay whole on the slab but are arranged anew, and its energy is taken against the layer alone, as its own search arranged it, which needn't be the lowest way. What is added can squeeze the spectators into the rest of a small cell, which can cost more than on a wide face at this coverage. Only a metal atom that is added, bare or in a complex, may bond to spectators, and not if one of its ligands is their like. Any other bond to one counts as another species, and so as another step. Whether such a layer would form, or last at a process's temperature, isn't tested here.", "the_layer_alone_in_rev-vdW-DF2": {"copies_by_their_bonds": {"F to 1 Rh": 5, "F to 2 Rh": 5, "F to 3 Rh": 4}}, "known_errors": ["Against 9 binding energies of H, O and small molecules on Ru, Rh and Ir, derived from measurements, the mean absolute error was 0.33 eV (29% of the mean size) in rev-vdW-DF2, 0.49 (43%) in r²SCAN+rVV10, 0.33 (29%) in optB88-vdW and 0.29 (25%) in RPBE. In rev-vdW-DF2, all of them were too strong. RPBE's error is mostly that of NH₃ and two alkanes, which it binds too weakly or not at all. In rev-vdW-DF2, 7 differences between them of over 0.2 eV (0.61 on average) were 25% off, and 100% had the right sign. So rev-vdW-DF2 missed our pass mark (0.2 eV and 25%, with differences under 50% off and 85% right in sign). Trends between faces are barely tested. No measured case had a halogen, a precursor or a large ligand, or was on Mo or a compound.", "That check is of clean faces. Among spectators only two values were checked, water's binding among O on Ru and CO's barrier to burning among O on Rh (with 0.44 of a layer, against the measured 0.5), and the mean absolute error was 0.18 eV (20% of the mean size) in rev-vdW-DF2, 0.33 (37%) in r²SCAN+rVV10, 0.18 (21%) in optB88-vdW and 0.27 (30%) in RPBE. These are too few for a pass.", "A lower arrangement may exist. A fragment that is no step's reactant has seldom had such a start.", "Of 161 random states and tops on covered faces, a search twice as long from another seed found one lower by over 0.1 eV for 29 (18%), by 1.12 eV at most, and only a higher one for 25. It found one for 1 of the 2 that had none.", "In 14 random cases with no spin in the narrower cells, VASP's r²SCAN+rVV10 gave the saddles' heights over their two ends within 0.008 eV of this program's on average (1.0% of their mean size), and 0.04 eV at worst."], "search": "The learned potential PET-MAD relaxed 56 starts, and then 32 changes to the lowest. Another learned potential relaxed the lowest again. DFT relaxed 5 of the proposed structures.", "reaction": "F(g) → F*", "its_energy_eV": {"covered": {"r²SCAN+rVV10": -2.08, "optB88-vdW": -1.9, "RPBE": -0.92, "signs": "agree"}, "clean": {"rev-vdW-DF2": -3.77, "r²SCAN+rVV10": -3.75, "optB88-vdW": -3.74, "RPBE": -3.23}}, "rise_from_the_clean_face_eV": {"r²SCAN+rVV10": 1.67, "optB88-vdW": 1.84, "RPBE": 2.31, "signs": "agree"}, "in_rev-vdW-DF2": {"bonded": "F to 2 Rh", "bonded_on_the_clean_face": "F to 3 Rh", "bonds_to_the_slab_Å": {"F1–Rh(s)": [2.08, 2.08]}, "bader_charge_e": -0.5, "work_function_eV": {"the_layer_alone": 8.38, "with_it": 8.23}, "wavenumbers_cm-1": "224 274 392", "to_the_nearest_spectators_Å": ["F1–F(l) 2.52", "F1–F(l) 2.63", "F1–F(l) 2.63"], "structure_Å": "F1 0.00 0.00 1.49; Rh(s) -0.41 -1.33 -0.05; Rh(s) 0.94 1.02 -0.05; F(l) 2.17 -1.25 1.79; F(l) -2.63 -0.06 1.50; F(l) -1.26 2.31 1.50"}, "run_times": ["a search for a fragment's layers with the learned potential PET-MAD (88 atoms): 1,709 s on 16 vCPUs (AMD EPYC).", "anneals by molecular dynamics, and relaxations with a learned potential, and not DFT (78 atoms): 141 s on one shared H100.", "relaxations with a learned potential, and not DFT, 2 runs (78 to 79 atoms): 1 to 2 s each on one shared H100.", "rev-vdW-DF2 relaxation of a slab in our DFT code, 9 runs (78 to 79 atoms): 40 to 145 s each on 16 vCPUs (AMD EPYC, Intel Xeon).", "rev-vdW-DF2 single point on a slab in our DFT code, with a search for lower electronic states, 3 runs (78 to 79 atoms): 27 to 608 s each on 16 vCPUs (AMD EPYC, Intel Xeon).", "a search for a fragment's poses with the learned potential PET-MAD (65 atoms): 36 s on 16 vCPUs (AMD EPYC).", "a search for a fragment's poses among spectators with the learned potential PET-MAD (79 atoms): 229 s on 16 vCPUs (AMD EPYC).", "r²SCAN+rVV10 single point on a slab in our DFT code, with a search for lower electronic states, 2 runs (78 to 79 atoms): 136 to 154 s each on 16 vCPUs (AMD EPYC).", "optB88-vdW single point on a slab in our DFT code, with a search for lower electronic states, 2 runs (78 to 79 atoms): 52 to 225 s each on 16 vCPUs (AMD EPYC, Intel Xeon).", "RPBE single point on a slab in our DFT code, with a search for lower electronic states, 2 runs (78 to 79 atoms): 30 to 49 s each on 16 vCPUs (AMD EPYC, Intel Xeon).", "rev-vdW-DF2 force constants of an adsorbate by finite differences in our DFT code (79 atoms): 111 s on 16 vCPUs (AMD EPYC)."]}